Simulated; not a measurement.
{"formula": "SmAsO4", "space_group": "I4_1/amd", "property": "lattice thermal conductivity", "of": {"temperature_K": 600}, "method": {"name": "the phonons' Boltzmann equation with three-phonon, four-phonon and isotope scattering, and wave-like tunnelling between branches, on forces from r²SCAN", "program": "Our DFT code, phono3py 4.13 and FourPhonon 1.3, with our own scripts for the force constants", "known_error": "In our test of r²SCAN near 300 K on 44 crystals that are bonded in three dimensions, it lay typically 13% above single crystals' measured values and 50% above polycrystals', and one in ten was off by a factor of 2."}, "notes": ["The crystal is taken as perfectly ordered, and any mixing of its elements on one kind of site, as in a solid solution, would usually lower the conductivity, and greatly if their masses differ widely.", "The conductivity is a mean over directions, for the perfect lattice as it is at 0 K, whether or not that survives to this temperature.", "The force constants were fitted to the forces in 76 randomly displaced supercells, with Born charges found by perturbation theory in our DFT code with r²SCAN.", "The strongest bonds set the cubic forces' share, which says little of a loosely held atom.", "The carriers' medians are weighted by the heat that each mode carries, and that of the free path needn't be the product of the other two. These medians follow whichever modes still carry the heat, so more scattering can raise them.", "Branches are counted from the lowest at each wavevector.", "The phonons' mesh has 686 wavevectors, and a listed mode's share of the heat is that of all its equivalent wavevectors together. The modes nearest Γ also stand for the longer waves that the mesh misses, so their shares, and those of the lowest frequencies, depend on the mesh.", "Tunnelling between branches is in the conductivity, and is left out of the shares of the heat and of the medians.", "The 4f levels of Sm, which scatter phonons and hold heat in a real crystal, are left out.", "Wavevectors q are in the reciprocal axes of the conventional cell.", "Our tests of these vibrations against measurement had no crystal with a partly filled 4f shell in the core.", "The remaining notes are on the crystal's structure and ground state.", "Sm is calculated as trivalent, with its 4f electrons held in the core, so their moment and levels are left out. Its PAW file is pslibrary's, regenerated with an added f projector that was set by agreement with VASP.", "Sm's empty 4f level may really lie below the conduction band, and narrow the gap.", "The gap in r²SCAN is usually too narrow, unless a real 4f level lies inside it."], "values": {"conductivity_W_per_m_K": 5.3, "conductivity_by_axis_W_per_m_K": {"a": 4.9, "b": 4.9, "c": 6.3}, "isotopically_pure_conductivity_W_per_m_K": 5.4, "conductivity_in_100_nm_grains_W_per_m_K": 4.2, "conductivity_by_axis_within_one_100_nm_grain_W_per_m_K": {"a": 3.8, "b": 3.8, "c": 4.9}, "frequency_below_which_heat_is_carried_in_100_nm_grains_cm-1": {"50%": 76, "90%": 244}, "percent_of_heat_by_the_lowest_three_branches_in_100_nm_grains": 70, "lattice_thermal_diffusivity_mm2_per_s": 2.0, "isochoric_heat_capacity_MJ_per_m3_K": 2.73, "heat_carriers": {"median_free_path_nm": 20, "median_speed_km_per_s": 3.1, "median_lifetime_ps": 6.2, "percent_of_heat_capacity_that_carries_half_the_heat": 1.5}, "frequency_below_which_heat_is_carried_cm-1": {"50%": 66, "90%": 173}, "percent_of_heat_by_frequency_cm-1": {"0 to 50": 28, "50 to 100": 45, "100 to 150": 12, "150 to 200": 7, "200 to 250": 1, "250 to 300": 1, "300 to 350": 0, "350 to 400": 1, "over 400": 4}, "percent_of_heat_by_branch": {"1": 33, "2": 26, "3": 18, "4": 2, "5": 2, "6": 3, "7 to 36": 17}, "modes_that_carry_the_most_heat": [{"branch": 3, "at": "q = (1/7, 0, 1/7)", "equivalent_wavevectors": 8, "frequency_cm-1": 64, "speed_km_per_s": 6.4, "lifetime_ps": 9.6, "percent_of_heat": 3.8}, {"branch": 2, "at": "q = (1/7, 0, 0)", "equivalent_wavevectors": 4, "frequency_cm-1": 21, "speed_km_per_s": 3.1, "lifetime_ps": 63, "percent_of_heat": 3.0}, {"branch": 3, "at": "q = (1/7, 1/7, 1/7)", "equivalent_wavevectors": 8, "frequency_cm-1": 71, "speed_km_per_s": 6.0, "lifetime_ps": 8.7, "percent_of_heat": 2.6}, {"branch": 1, "at": "q = (1/7, 0, 1/7)", "equivalent_wavevectors": 8, "frequency_cm-1": 25, "speed_km_per_s": 2.8, "lifetime_ps": 31, "percent_of_heat": 2.4}, {"branch": 3, "at": "q = (1/7, 0, 0)", "equivalent_wavevectors": 4, "frequency_cm-1": 42, "speed_km_per_s": 6.2, "lifetime_ps": 11, "percent_of_heat": 2.2}, {"branch": 3, "at": "q = (0, 0, 1/7)", "equivalent_wavevectors": 2, "frequency_cm-1": 54, "speed_km_per_s": 7.2, "lifetime_ps": 14, "percent_of_heat": 2.1}, {"branch": 2, "at": "q = (1/7, 0, 1/7)", "equivalent_wavevectors": 8, "frequency_cm-1": 39, "speed_km_per_s": 3.9, "lifetime_ps": 14, "percent_of_heat": 2.1}, {"branch": 1, "at": "q = (1/7, 0, 0)", "equivalent_wavevectors": 4, "frequency_cm-1": 10, "speed_km_per_s": 1.6, "lifetime_ps": 170, "percent_of_heat": 2.0}], "heat_capacity_weighted_anharmonic_linewidth_percent_of_frequency": 3.0, "cubic_forces_at_classical_thermal_displacements_percent_of_harmonic": 21, "four_phonon_percent_of_heat_carrying_phonons_scattering": 11, "tunnelling_percent_of_conductivity": 8}, "structure": {"origin_choice": 2, "cell": {"a": 7.204, "c": 6.389}, "sites": [["Sm", "4a", 0, 0.75, 0.125], ["As", "4b", 0, 0.25, 0.375], ["O", "16h", 0, 0.0706, 0.2048]], "relaxed_in": "r²SCAN", "starting_structure": "a calculated one from the Materials Project"}, "ground_state": {"method": "r²SCAN", "program": "our DFT code", "energy_above_hull_meV_per_atom": 0, "magnetic_order_without_4f_moments": "none"}, "notes_on_the_results": {"notes": ["The conductivity would be 15% higher without four-phonon scattering, and 2% higher in the relaxation-time approximation.", "Our own correction for the longest sound waves, which phono3py's mesh samples poorly, gives 10% of the conductivity.", "The grains' walls are taken to scatter every phonon. The conductivity in grains includes 0.43 W/(m K) of tunnelling, which was calculated again with the walls' scattering added to the modes' widths. The values by axis within one grain include tunnelling.", "Tunnelling isn't calculated again for the mean values without four-phonon scattering and with one isotope of each element, but is held at 0.43 W/(m K).", "By the fitted force constants, the lowest optical mode at Γ is 90 cm⁻¹, moving the atoms mostly perpendicular to c, with 100% of its kinetic energy on O; and the lowest mode of the waves that double the cell, at the zone-boundary point q = (0, 0, 1), is 48 cm⁻¹, moving the atoms mostly perpendicular to c, with 61% of its kinetic energy on Sm, 22% on As and 17% on O. A mode can be low because its atoms are heavy, so these shares needn't show which atom is held most loosely.", "A separate calculation of its harmonic spectrum, by frozen waves, found no imaginary mode at its own wavevectors."]}, "run_times": {"this_property": ["Drawing of randomly displaced supercells: 1 s on 4 vCPUs (Intel Xeon).", "Our DFT code, r²SCAN single point, 66 runs: from 10 s (36 atoms, 4 k-points) to 29 s (60 atoms, 4 k-points) on 4 vCPUs, summing to 21 min.", "Our DFT code, r²SCAN single point, 14 runs (60 atoms): from 11 s to 15 s (both of those: 2×2×2 k-mesh) on 16 vCPUs (AMD EPYC), summing to 3.2 min.", "Our DFT code, r²SCAN DFPT permittivity and Born charges with their ground state (12 atoms, 4×4×4 k-mesh): 1.9 min on 4 vCPUs (Intel Xeon).", "phono3py and FourPhonon, phonon Boltzmann transport with three-phonon scattering and randomly sampled four-phonon processes, after a fit of force constants to given forces (12 atoms, 686 three-phonon q-points): 2.9 min on 16 vCPUs (Intel Xeon).", "Together these used 3.2 vCPU-hours."]}}